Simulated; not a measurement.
{"material": "amorphous P₀.₆Ti₀.₄O₂.₃ on 4H-SiC", "family": "amorphous insulators on GaN and silicon carbide", "design": {"channel": "4H-SiC", "host": "P", "guest": "Ti", "share": 0.4, "nitrogen": 0}, "what": "one periodic stack of amorphous P₀.₆Ti₀.₄O₂.₃ and 4H-SiC(0001), with two interfaces", "formula": "Ti12C120H24O81P18Si120", "method": "Quenched from the melt with the learned potential PET-MAD, and partly relaxed in r²SCAN with the channel's inner planes held. The barriers use this stack's line-up, HSE06 edges for the channel, and dielectric-dependent PBE0 edges for the vibrating glass. The channel is two mirrored halves, whose backs are capped with hydrogen and face each other across a gap.", "check_against_measurements": {"summary": "Barriers for holes were compared with 18 photoemission values from three groups, mostly of simple oxides on GaN. A change of insulator within one group's values was 0.63 eV off, against 1.03 eV for predicting no change, but among the metal oxides alone it was hardly better than predicting no change. Barriers for electrons failed the same check (1.6 eV off, no better than no change), and oxynitrides, the interface's own dipole and the other properties are unchecked.", "properties": {"barrier for holes": {"bar": "missed, with an error in a change of 0.63 eV, where 0.5 was allowed and predicting no change gives 1.03", "least_change_taken_as_resolved": "0.65 eV"}}, "failed": {"barrier for electrons": "an error in a change of 1.63 eV, against a bar of 0.50 and 1.60 for predicting no change"}}, "caveats": ["The hybrid's gaps of these glasses can miss those of real films by about 2 eV either way. Silica's is 9.9 eV against a measured 8.9 (Afanas'ev and Stesmans, 2000), and MgO's barriers on GaN are 2.3 eV for holes and 0.1 for electrons, against a measured 1.2 and 2.8 (Supardan and colleagues, 2019)."], "caution": "Some of these results are doubtful; see the notes after them.", "quench_ps": 13.8, "barriers_ev": {"electrons": 0.755, "holes": 2.417}, "r2scan_gap_at_one_k_point_ev": 1.955, "largest_force_left_ev_angstrom": 0.5, "structure_from_learned_potential": {"lattice_angstrom": [[9.228, 5.328, 0.0], [-9.228, 5.328, 0.0], [0.0, 0.0, 46.585]], "sites_fractional": [["Si", 0.9986, 0.5064, 0.5868], ["Si", 0.1651, 0.8354, 0.5867], ["Si", 0.9975, 0.0062, 0.5899], ["Si", 0.1595, 0.3333, 0.5902], ["Si", 0.3287, 0.6733, 0.5912], ["Si", 0.3333, 0.1647, 0.5892], ["Si", 0.5029, 0.5051, 0.5883], ["Si", 0.6665, 0.8344, 0.5869], ["Si", 0.4995, 0.0083, 0.5879], ["Si", 0.6776, 0.338, 0.5875], ["Si", 0.8322, 0.6723, 0.5853], ["Si", 0.829, 0.1636, 0.5861], ["C", 0.1661, 0.6686, 0.5741], ["C", 0.3325, 0.002, 0.5738], ["C", 0.1682, 0.1702, 0.5762], ["C", 0.3318, 0.5032, 0.5779], ["C", 0.4989, 0.8375, 0.5766], ["C", 0.5032, 0.3355, 0.5771], ["C", 0.6639, 0.6682, 0.5728], ["C", 0.8318, 0.9988, 0.5735], ["C", 0.6659, 0.169, 0.5735], ["C", 0.8338, 0.5062, 0.5732], ["C", 0.9994, 0.8395, 0.5749], ["C", 0.9967, 0.3361, 0.5747], ["Si", 0.1669, 0.6666, 0.534], ["Si", 0.3332, 0.0005, 0.5339], ["Si", 0.1669, 0.1671, 0.535], ["Si", 0.3326, 0.5006, 0.5354], ["Si", 0.4994, 0.834, 0.5349], ["Si", 0.5004, 0.3336, 0.5349], ["Si", 0.666, 0.6668, 0.5332], ["Si", 0.8332, 0.9993, 0.5337], ["Si", 0.6662, 0.1669, 0.5336], ["Si", 0.8334, 0.5008, 0.5333], ["Si", 0.0, 0.8351, 0.5342], ["Si", 0.9998, 0.334, 0.5343], ["C", 0.1667, 0.5, 0.5208], ["C", 0.3333, 0.8333, 0.5208], ["C", 0.1667, 1.0, 0.5208], ["C", 0.3333, 0.3333, 0.5208], ["C", 0.5, 0.6667, 0.5208], ["C", 0.5, 0.1667, 0.5208], ["C", 0.6667, 0.5, 0.5208], ["C", 0.8333, 0.8333, 0.5208], ["C", 0.6667, 1.0, 0.5208], ["C", 0.8333, 0.3333, 0.5208], ["C", 0.0, 0.6667, 0.5208], ["C", 0.0, 0.1667, 0.5208], ["Si", 0.1667, 0.5, 0.4802], ["Si", 0.3333, 0.8333, 0.4802], ["Si", 0.1667, 1.0, 0.4802], ["Si", 0.3333, 0.3333, 0.4802], ["Si", 0.5, 0.6667, 0.4802], ["Si", 0.5, 0.1667, 0.4802], ["Si", 0.6667, 0.5, 0.4802], ["Si", 0.8333, 0.8333, 0.4802], ["Si", 0.6667, 1.0, 0.4802], ["Si", 0.8333, 0.3333, 0.4802], ["Si", 0.0, 0.6667, 0.4802], ["Si", 0.0, 0.1667, 0.4802], ["C", 0.1667, 0.6667, 0.4666], ["C", 0.3333, 0.0, 0.4666], ["C", 0.1667, 0.1667, 0.4666], ["C", 0.3333, 0.5, 0.4666], ["C", 0.5, 0.8333, 0.4666], ["C", 0.5, 0.3333, 0.4666], ["C", 0.6667, 0.6667, 0.4666], ["C", 0.8333, 0.0, 0.4666], ["C", 0.6667, 0.1667, 0.4666], ["C", 0.8333, 0.5, 0.4666], ["C", 0.0, 0.8333, 0.4666], ["C", 0.0, 0.3333, 0.4666], ["Si", 0.1667, 0.6667, 0.4261], ["Si", 0.3333, 0.0, 0.4261], ["Si", 0.1667, 0.1667, 0.4261], ["Si", 0.3333, 0.5, 0.4261], ["Si", 0.5, 0.8333, 0.4261], ["Si", 0.5, 0.3333, 0.4261], ["Si", 0.6667, 0.6667, 0.4261], ["Si", 0.8333, 0.0, 0.4261], ["Si", 0.6667, 0.1667, 0.4261], ["Si", 0.8333, 0.5, 0.4261], ["Si", 0.0, 0.8333, 0.4261], ["Si", 0.0, 0.3333, 0.4261], ["C", 1.0, 0.5, 0.4127], ["C", 0.1667, 0.8333, 0.4127], ["C", 0.0, 0.0, 0.4127], ["C", 0.1667, 0.3333, 0.4127], ["C", 0.3333, 0.6667, 0.4127], ["C", 0.3333, 0.1667, 0.4127], ["C", 0.5, 0.5, 0.4127], ["C", 0.6667, 0.8333, 0.4127], ["C", 0.5, 1.0, 0.4127], ["C", 0.6667, 0.3333, 0.4127], ["C", 0.8333, 0.6667, 0.4127], ["C", 0.8333, 0.1667, 0.4127], ["Si", 1.0, 0.5, 0.3721], ["Si", 0.1667, 0.8333, 0.3721], ["Si", 0.0, 0.0, 0.3721], ["Si", 0.1667, 0.3333, 0.3721], ["Si", 0.3333, 0.6667, 0.3721], ["Si", 0.3333, 0.1667, 0.3721], ["Si", 0.5, 0.5, 0.3721], ["Si", 0.6667, 0.8333, 0.3721], ["Si", 0.5, 1.0, 0.3721], ["Si", 0.6667, 0.3333, 0.3721], ["Si", 0.8333, 0.6667, 0.3721], ["Si", 0.8333, 0.1667, 0.3721], ["C", 0.1667, 0.6667, 0.3585], ["C", 0.3333, 0.0, 0.3585], ["C", 0.1667, 0.1667, 0.3585], ["C", 0.3333, 0.5, 0.3585], ["C", 0.5, 0.8333, 0.3585], ["C", 0.5, 0.3333, 0.3585], ["C", 0.6667, 0.6667, 0.3585], ["C", 0.8333, 0.0, 0.3585], ["C", 0.6667, 0.1667, 0.3585], ["C", 0.8333, 0.5, 0.3585], ["C", 0.0, 0.8333, 0.3585], ["C", 0.0, 0.3333, 0.3585], ["H", 0.1667, 0.6667, 0.3356], ["H", 0.3333, 0.0, 0.3356], ["H", 0.1667, 0.1667, 0.3356], ["H", 0.3333, 0.5, 0.3356], ["H", 0.5, 0.8333, 0.3356], ["H", 0.5, 0.3333, 0.3356], ["H", 0.6667, 0.6667, 0.3356], ["H", 0.8333, 0.0, 0.3356], ["H", 0.6667, 0.1667, 0.3356], ["H", 0.8333, 0.5, 0.3356], ["H", 0.0, 0.8333, 0.3356], ["H", 0.0, 0.3333, 0.3356], ["Si", 0.9974, 0.4999, 0.9998], ["Si", 0.1616, 0.8331, 0.9986], ["Si", 0.9984, 0.9981, 0.0002], ["Si", 0.1639, 0.3457, 0.9987], ["Si", 0.3406, 0.6798, 0.9987], ["Si", 0.333, 0.1649, 0.0011], ["Si", 0.4929, 0.4888, 0.9986], ["Si", 0.6669, 0.83, 0.0007], ["Si", 0.506, 0.0036, 0.0013], ["Si", 0.6644, 0.3269, 0.9991], ["Si", 0.8352, 0.6659, 0.9992], ["Si", 0.8317, 0.165, 0.0008], ["C", 0.1662, 0.6674, 0.0122], ["C", 0.3318, 0.9978, 0.013], ["C", 0.166, 0.1729, 0.0113], ["C", 0.3347, 0.505, 0.0118], ["C", 0.5047, 0.8366, 0.0145], ["C", 0.4988, 0.3304, 0.0138], ["C", 0.6623, 0.6587, 0.012], ["C", 0.833, 0.9985, 0.0137], ["C", 0.6697, 0.1681, 0.0151], ["C", 0.8314, 0.4977, 0.0126], ["C", 0.9987, 0.8335, 0.0144], ["C", 0.9979, 0.3345, 0.0136], ["Si", 0.1665, 0.667, 0.0534], ["Si", 0.3327, 0.9993, 0.0538], ["Si", 0.1664, 0.1683, 0.0534], ["Si", 0.3338, 0.5011, 0.0533], ["Si", 0.5009, 0.8338, 0.0544], ["Si", 0.5002, 0.3332, 0.0541], ["Si", 0.6655, 0.6645, 0.0534], ["Si", 0.8329, 0.9994, 0.0541], ["Si", 0.6674, 0.1672, 0.0546], ["Si", 0.8331, 0.4995, 0.0535], ["Si", 0.9998, 0.8332, 0.0541], ["Si", 0.9997, 0.3338, 0.0542], ["C", 0.1667, 0.5, 0.0674], ["C", 0.3333, 0.8333, 0.0674], ["C", 0.1667, 1.0, 0.0674], ["C", 0.3333, 0.3333, 0.0674], ["C", 0.5, 0.6667, 0.0674], ["C", 0.5, 0.1667, 0.0674], ["C", 0.6667, 0.5, 0.0674], ["C", 0.8333, 0.8333, 0.0674], ["C", 0.6667, 1.0, 0.0674], ["C", 0.8333, 0.3333, 0.0674], ["C", 0.0, 0.6667, 0.0674], ["C", 0.0, 0.1667, 0.0674], ["Si", 0.1667, 0.5, 0.1081], ["Si", 0.3333, 0.8333, 0.1081], ["Si", 0.1667, 1.0, 0.1081], ["Si", 0.3333, 0.3333, 0.1081], ["Si", 0.5, 0.6667, 0.1081], ["Si", 0.5, 0.1667, 0.1081], ["Si", 0.6667, 0.5, 0.1081], ["Si", 0.8333, 0.8333, 0.1081], ["Si", 0.6667, 1.0, 0.1081], ["Si", 0.8333, 0.3333, 0.1081], ["Si", 0.0, 0.6667, 0.1081], ["Si", 0.0, 0.1667, 0.1081], ["C", 0.1667, 0.6667, 0.1216], ["C", 0.3333, 0.0, 0.1216], ["C", 0.1667, 0.1667, 0.1216], ["C", 0.3333, 0.5, 0.1216], ["C", 0.5, 0.8333, 0.1216], ["C", 0.5, 0.3333, 0.1216], ["C", 0.6667, 0.6667, 0.1216], ["C", 0.8333, 0.0, 0.1216], ["C", 0.6667, 0.1667, 0.1216], ["C", 0.8333, 0.5, 0.1216], ["C", 0.0, 0.8333, 0.1216], ["C", 0.0, 0.3333, 0.1216], ["Si", 0.1667, 0.6667, 0.1622], ["Si", 0.3333, 0.0, 0.1622], ["Si", 0.1667, 0.1667, 0.1622], ["Si", 0.3333, 0.5, 0.1622], ["Si", 0.5, 0.8333, 0.1622], ["Si", 0.5, 0.3333, 0.1622], ["Si", 0.6667, 0.6667, 0.1622], ["Si", 0.8333, 0.0, 0.1622], ["Si", 0.6667, 0.1667, 0.1622], ["Si", 0.8333, 0.5, 0.1622], ["Si", 0.0, 0.8333, 0.1622], ["Si", 0.0, 0.3333, 0.1622], ["C", 1.0, 0.5, 0.1755], ["C", 0.1667, 0.8333, 0.1755], ["C", 0.0, 0.0, 0.1755], ["C", 0.1667, 0.3333, 0.1755], ["C", 0.3333, 0.6667, 0.1755], ["C", 0.3333, 0.1667, 0.1755], ["C", 0.5, 0.5, 0.1755], ["C", 0.6667, 0.8333, 0.1755], ["C", 0.5, 1.0, 0.1755], ["C", 0.6667, 0.3333, 0.1755], ["C", 0.8333, 0.6667, 0.1755], ["C", 0.8333, 0.1667, 0.1755], ["Si", 1.0, 0.5, 0.2162], ["Si", 0.1667, 0.8333, 0.2162], ["Si", 0.0, 0.0, 0.2162], ["Si", 0.1667, 0.3333, 0.2162], ["Si", 0.3333, 0.6667, 0.2162], ["Si", 0.3333, 0.1667, 0.2162], ["Si", 0.5, 0.5, 0.2162], ["Si", 0.6667, 0.8333, 0.2162], ["Si", 0.5, 1.0, 0.2162], ["Si", 0.6667, 0.3333, 0.2162], ["Si", 0.8333, 0.6667, 0.2162], ["Si", 0.8333, 0.1667, 0.2162], ["C", 0.1667, 0.6667, 0.2297], ["C", 0.3333, 0.0, 0.2297], ["C", 0.1667, 0.1667, 0.2297], ["C", 0.3333, 0.5, 0.2297], ["C", 0.5, 0.8333, 0.2297], ["C", 0.5, 0.3333, 0.2297], ["C", 0.6667, 0.6667, 0.2297], ["C", 0.8333, 0.0, 0.2297], ["C", 0.6667, 0.1667, 0.2297], ["C", 0.8333, 0.5, 0.2297], ["C", 0.0, 0.8333, 0.2297], ["C", 0.0, 0.3333, 0.2297], ["H", 0.1667, 0.6667, 0.2527], ["H", 0.3333, 0.0, 0.2527], ["H", 0.1667, 0.1667, 0.2527], ["H", 0.3333, 0.5, 0.2527], ["H", 0.5, 0.8333, 0.2527], ["H", 0.5, 0.3333, 0.2527], ["H", 0.6667, 0.6667, 0.2527], ["H", 0.8333, 0.0, 0.2527], ["H", 0.6667, 0.1667, 0.2527], ["H", 0.8333, 0.5, 0.2527], ["H", 0.0, 0.8333, 0.2527], ["H", 0.0, 0.3333, 0.2527], ["O", 0.4115, 0.9053, 0.8245], ["O", 0.0024, 0.3509, 0.9187], ["P", 0.2927, 0.6062, 0.8663], ["P", 0.4344, 0.1029, 0.6452], ["O", 0.2937, 0.7275, 0.6891], ["P", 0.7868, 0.0964, 0.8437], ["O", 0.1202, 0.2072, 0.87], ["O", 0.4261, 0.3737, 0.8229], ["O", 0.3399, 0.0419, 0.7515], ["O", 0.1744, 0.0673, 0.7162], ["O", 0.8095, 0.4995, 0.664], ["Ti", 0.2319, 0.7733, 0.6518], ["O", 0.1692, 0.6126, 0.736], ["O", 0.9839, 0.5252, 0.622], ["O", 0.8052, 0.0752, 0.6774], ["O", 0.9961, 0.4908, 0.9634], ["O", 0.9857, 0.0262, 0.6241], ["O", 0.0648, 0.9149, 0.7607], ["O", 0.364, 0.7206, 0.9653], ["Ti", 0.3041, 0.4423, 0.8139], ["O", 0.3788, 0.7438, 0.8829], ["O", 0.6747, 0.9458, 0.9225], ["O", 0.5302, 0.0219, 0.9674], ["O", 0.4411, 0.5879, 0.7259], ["O", 0.7316, 0.9484, 0.8529], ["P", 0.6773, 0.6752, 0.6355], ["O", 0.3985, 0.3421, 0.7447], ["P", 0.5176, 0.0498, 0.8156], ["P", 0.5475, 0.3541, 0.7502], ["Ti", 0.0729, 0.3522, 0.8747], ["O", 0.093, 0.9394, 0.9107], ["O", 0.0954, 0.3803, 0.8275], ["O", 0.8121, 0.6769, 0.6208], ["P", 0.8267, 0.1119, 0.7089], ["O", 0.6895, 0.0564, 0.7267], ["O", 0.9485, 0.0929, 0.9133], ["O", 0.7996, 0.793, 0.9226], ["Ti", 0.5386, 0.1417, 0.9376], ["Ti", 0.5213, 0.0453, 0.7459], ["O", 0.457, 0.4409, 0.9624], ["O", 0.4091, 0.8494, 0.7359], ["O", 0.8826, 0.467, 0.7427], ["Ti", 0.0263, 0.4137, 0.7424], ["O", 0.4621, 0.1637, 0.8189], ["P", 0.8366, 0.5826, 0.7472], ["P", 0.3882, 0.2998, 0.9436], ["O", 0.3429, 0.1487, 0.6244], ["O", 0.5394, 0.5356, 0.6241], ["P", 0.0936, 0.4606, 0.9427], ["O", 0.6809, 0.4136, 0.8329], ["P", 0.184, 0.9621, 0.7408], ["O", 0.5722, 0.2417, 0.7358], ["O", 0.1955, 0.5934, 0.926], ["O", 0.3305, 0.9686, 0.6629], ["Ti", 0.9887, 0.8417, 0.9436], ["Ti", 0.8932, 0.6917, 0.6809], ["P", 0.3506, 0.4701, 0.7453], ["O", 0.1829, 0.841, 0.7199], ["Ti", 0.9651, 0.1723, 0.6452], ["O", 0.3668, 0.5147, 0.778], ["P", 0.0252, 0.2654, 0.8035], ["O", 0.8889, 0.677, 0.7196], ["O", 0.8747, 0.2257, 0.8637], ["O", 0.141, 0.8361, 0.964], ["O", 0.8181, 0.1388, 0.6201], ["O", 0.9733, 0.3228, 0.7784], ["O", 0.6776, 0.8225, 0.9661], ["O", 0.5732, 0.3568, 0.7828], ["O", 0.8527, 0.6748, 0.9649], ["O", 0.3429, 0.1683, 0.9651], ["O", 0.4835, 0.2809, 0.9221], ["P", 0.8556, 0.4201, 0.6433], ["O", 0.997, 0.988, 0.9652], ["O", 0.7243, 0.3428, 0.6216], ["O", 0.5378, 0.2228, 0.6628], ["O", 0.9699, 0.8985, 0.6832], ["O", 0.3509, 0.61, 0.835], ["O", 0.1591, 0.3904, 0.9634], ["O", 0.8562, 0.6448, 0.7755], ["O", 0.8426, 0.166, 0.966], ["O", 0.9121, 0.3337, 0.6576], ["O", 0.6675, 0.806, 0.6227], ["O", 0.5691, 0.0647, 0.7833], ["O", 0.3141, 0.6922, 0.6256], ["O", 0.6914, 0.1939, 0.9152], ["P", 0.0391, 0.0425, 0.6984], ["Ti", 0.8188, 0.1403, 0.9278], ["O", 0.9233, 0.0428, 0.7204], ["O", 0.6685, 0.133, 0.8316], ["O", 0.5002, 0.0353, 0.6228], ["O", 0.1551, 0.2509, 0.795], ["O", 0.0582, 0.7096, 0.6696], ["Ti", 0.1159, 0.1166, 0.9035], ["P", 0.6725, 0.8058, 0.9325], ["P", 0.267, 0.7523, 0.7199], ["O", 0.0876, 0.1669, 0.6778], ["O", 0.7043, 0.6839, 0.6668], ["O", 0.1875, 0.379, 0.7392], ["O", 0.6471, 0.3038, 0.9652], ["O", 0.9243, 0.2753, 0.7149], ["P", 0.5466, 0.3369, 0.8173], ["O", 0.663, 0.5011, 0.7382], ["O", 0.8888, 0.1279, 0.8148], ["O", 0.4079, 0.946, 0.9214], ["Ti", 0.3885, 0.7732, 0.9254], ["O", 0.127, 0.5516, 0.8663], ["O", 0.5215, 0.6893, 0.9239], ["O", 0.1244, 0.3162, 0.6244], ["O", 0.1655, 0.8327, 0.6209], ["O", 0.2837, 0.4666, 0.879], ["O", 0.2518, 0.2733, 0.928]]}, "structure_after_r2scan": {"lattice_angstrom": [[9.228, 5.328, 0.0], [-9.228, 5.328, 0.0], [0.0, 0.0, 46.585]], "sites_fractional": [["Si", 0.9982, 0.5023, 0.587], ["Si", 0.1644, 0.8319, 0.587], ["Si", 0.9985, 0.0027, 0.5893], ["Si", 0.1607, 0.3308, 0.5902], ["Si", 0.3289, 0.6699, 0.5909], ["Si", 0.3338, 0.1617, 0.5896], ["Si", 0.5035, 0.5026, 0.5886], ["Si", 0.6673, 0.8317, 0.5873], ["Si", 0.4997, 0.0046, 0.588], ["Si", 0.6771, 0.3341, 0.5877], ["Si", 0.8328, 0.6691, 0.5854], ["Si", 0.8296, 0.1604, 0.5864], ["C", 0.1655, 0.6656, 0.5742], ["C", 0.3323, 0.999, 0.5741], ["C", 0.1693, 0.1679, 0.5763], ["C", 0.3325, 0.5007, 0.578], ["C", 0.4998, 0.8348, 0.5767], ["C", 0.5032, 0.333, 0.5774], ["C", 0.6646, 0.6658, 0.573], ["C", 0.832, 0.9959, 0.5736], ["C", 0.666, 0.1656, 0.5736], ["C", 0.8337, 0.5031, 0.5735], ["C", 0.9995, 0.8363, 0.5748], ["C", 0.9973, 0.3334, 0.5748], ["Si", 0.1666, 0.6661, 0.5341], ["Si", 0.333, 0.9999, 0.5341], ["Si", 0.1672, 0.1667, 0.5351], ["Si", 0.3328, 0.5001, 0.5354], ["Si", 0.4997, 0.8336, 0.5349], ["Si", 0.5005, 0.3331, 0.535], ["Si", 0.6661, 0.6666, 0.5334], ["Si", 0.833, 0.9987, 0.5338], ["Si", 0.6663, 0.1662, 0.5337], ["Si", 0.8333, 0.5003, 0.5335], ["Si", 1.0, 0.8345, 0.5342], ["Si", 0.9998, 0.3335, 0.5343], ["C", 0.1667, 0.5, 0.5208], ["C", 0.3333, 0.8333, 0.5208], ["C", 0.1667, 1.0, 0.5208], ["C", 0.3333, 0.3333, 0.5208], ["C", 0.5, 0.6667, 0.5208], ["C", 0.5, 0.1667, 0.5208], ["C", 0.6667, 0.5, 0.5208], ["C", 0.8333, 0.8333, 0.5208], ["C", 0.6667, 1.0, 0.5208], ["C", 0.8333, 0.3333, 0.5208], ["C", 0.0, 0.6667, 0.5208], ["C", 0.0, 0.1667, 0.5208], ["Si", 0.1667, 0.5, 0.4802], ["Si", 0.3333, 0.8333, 0.4802], ["Si", 0.1667, 1.0, 0.4802], ["Si", 0.3333, 0.3333, 0.4802], ["Si", 0.5, 0.6667, 0.4802], ["Si", 0.5, 0.1667, 0.4802], ["Si", 0.6667, 0.5, 0.4802], ["Si", 0.8333, 0.8333, 0.4802], ["Si", 0.6667, 1.0, 0.4802], ["Si", 0.8333, 0.3333, 0.4802], ["Si", 0.0, 0.6667, 0.4802], ["Si", 0.0, 0.1667, 0.4802], ["C", 0.1667, 0.6667, 0.4666], ["C", 0.3333, 0.0, 0.4666], ["C", 0.1667, 0.1667, 0.4666], ["C", 0.3333, 0.5, 0.4666], ["C", 0.5, 0.8333, 0.4666], ["C", 0.5, 0.3333, 0.4666], ["C", 0.6667, 0.6667, 0.4666], ["C", 0.8333, 0.0, 0.4666], ["C", 0.6667, 0.1667, 0.4666], ["C", 0.8333, 0.5, 0.4666], ["C", 0.0, 0.8333, 0.4666], ["C", 0.0, 0.3333, 0.4666], ["Si", 0.1667, 0.6667, 0.4261], ["Si", 0.3333, 0.0, 0.4261], ["Si", 0.1667, 0.1667, 0.4261], ["Si", 0.3333, 0.5, 0.4261], ["Si", 0.5, 0.8333, 0.4261], ["Si", 0.5, 0.3333, 0.4261], ["Si", 0.6667, 0.6667, 0.4261], ["Si", 0.8333, 0.0, 0.4261], ["Si", 0.6667, 0.1667, 0.4261], ["Si", 0.8333, 0.5, 0.4261], ["Si", 0.0, 0.8333, 0.4261], ["Si", 0.0, 0.3333, 0.4261], ["C", 1.0, 0.5, 0.4127], ["C", 0.1667, 0.8333, 0.4127], ["C", 0.0, 0.0, 0.4127], ["C", 0.1667, 0.3333, 0.4127], ["C", 0.3333, 0.6667, 0.4127], ["C", 0.3333, 0.1667, 0.4127], ["C", 0.5, 0.5, 0.4127], ["C", 0.6667, 0.8333, 0.4127], ["C", 0.5, 1.0, 0.4127], ["C", 0.6667, 0.3333, 0.4127], ["C", 0.8333, 0.6667, 0.4127], ["C", 0.8333, 0.1667, 0.4127], ["Si", 1.0, 0.5, 0.3721], ["Si", 0.1667, 0.8333, 0.3721], ["Si", 0.0, 0.0, 0.3721], ["Si", 0.1667, 0.3333, 0.3721], ["Si", 0.3333, 0.6667, 0.3721], ["Si", 0.3333, 0.1667, 0.3721], ["Si", 0.5, 0.5, 0.3721], ["Si", 0.6667, 0.8333, 0.3721], ["Si", 0.5, 1.0, 0.3721], ["Si", 0.6667, 0.3333, 0.3721], ["Si", 0.8333, 0.6667, 0.3721], ["Si", 0.8333, 0.1667, 0.3721], ["C", 0.1667, 0.6667, 0.3585], ["C", 0.3333, 0.0, 0.3585], ["C", 0.1667, 0.1667, 0.3585], ["C", 0.3333, 0.5, 0.3585], ["C", 0.5, 0.8333, 0.3585], ["C", 0.5, 0.3333, 0.3585], ["C", 0.6667, 0.6667, 0.3585], ["C", 0.8333, 0.0, 0.3585], ["C", 0.6667, 0.1667, 0.3585], ["C", 0.8333, 0.5, 0.3585], ["C", 0.0, 0.8333, 0.3585], ["C", 0.0, 0.3333, 0.3585], ["H", 0.1667, 0.6667, 0.3356], ["H", 0.3333, 0.0, 0.3356], ["H", 0.1667, 0.1667, 0.3356], ["H", 0.3333, 0.5, 0.3356], ["H", 0.5, 0.8333, 0.3356], ["H", 0.5, 0.3333, 0.3356], ["H", 0.6667, 0.6667, 0.3356], ["H", 0.8333, 0.0, 0.3356], ["H", 0.6667, 0.1667, 0.3356], ["H", 0.8333, 0.5, 0.3356], ["H", 0.0, 0.8333, 0.3356], ["H", 0.0, 0.3333, 0.3356], ["Si", 0.997, 0.5007, 0.0011], ["Si", 0.1638, 0.834, 0.9991], ["Si", 0.9992, 0.9986, 0.0001], ["Si", 0.1641, 0.3472, 0.9983], ["Si", 0.3417, 0.6778, 0.9987], ["Si", 0.3349, 0.1646, 0.0018], ["Si", 0.4944, 0.4889, 0.999], ["Si", 0.6682, 0.8313, 0.0002], ["Si", 0.5063, 0.0027, 0.0019], ["Si", 0.6657, 0.3271, 0.9997], ["Si", 0.837, 0.667, 0.9996], ["Si", 0.8333, 0.1655, 0.001], ["C", 0.1678, 0.6678, 0.0123], ["C", 0.3331, 0.9979, 0.0135], ["C", 0.1671, 0.1734, 0.0108], ["C", 0.3353, 0.504, 0.0117], ["C", 0.5055, 0.8358, 0.0144], ["C", 0.5002, 0.3309, 0.0142], ["C", 0.6635, 0.6602, 0.0117], ["C", 0.8338, 0.9986, 0.0136], ["C", 0.6707, 0.1676, 0.0152], ["C", 0.831, 0.4984, 0.0132], ["C", 0.0004, 0.8348, 0.0146], ["C", 0.9987, 0.3348, 0.0139], ["Si", 0.167, 0.6673, 0.0534], ["Si", 0.3329, 0.9991, 0.0541], ["Si", 0.1664, 0.1685, 0.0533], ["Si", 0.3337, 0.5008, 0.0533], ["Si", 0.5012, 0.8337, 0.0543], ["Si", 0.5006, 0.3333, 0.0542], ["Si", 0.6655, 0.6647, 0.0533], ["Si", 0.8329, 0.9993, 0.054], ["Si", 0.6678, 0.1671, 0.0546], ["Si", 0.8326, 0.4995, 0.0538], ["Si", 1.0, 0.8334, 0.0542], ["Si", 0.9999, 0.3335, 0.0542], ["C", 0.1667, 0.5, 0.0674], ["C", 0.3333, 0.8333, 0.0674], ["C", 0.1667, 1.0, 0.0674], ["C", 0.3333, 0.3333, 0.0674], ["C", 0.5, 0.6667, 0.0674], ["C", 0.5, 0.1667, 0.0674], ["C", 0.6667, 0.5, 0.0674], ["C", 0.8333, 0.8333, 0.0674], ["C", 0.6667, 1.0, 0.0674], ["C", 0.8333, 0.3333, 0.0674], ["C", 0.0, 0.6667, 0.0674], ["C", 0.0, 0.1667, 0.0674], ["Si", 0.1667, 0.5, 0.1081], ["Si", 0.3333, 0.8333, 0.1081], ["Si", 0.1667, 1.0, 0.1081], ["Si", 0.3333, 0.3333, 0.1081], ["Si", 0.5, 0.6667, 0.1081], ["Si", 0.5, 0.1667, 0.1081], ["Si", 0.6667, 0.5, 0.1081], ["Si", 0.8333, 0.8333, 0.1081], ["Si", 0.6667, 1.0, 0.1081], ["Si", 0.8333, 0.3333, 0.1081], ["Si", 0.0, 0.6667, 0.1081], ["Si", 0.0, 0.1667, 0.1081], ["C", 0.1667, 0.6667, 0.1216], ["C", 0.3333, 0.0, 0.1216], ["C", 0.1667, 0.1667, 0.1216], ["C", 0.3333, 0.5, 0.1216], ["C", 0.5, 0.8333, 0.1216], ["C", 0.5, 0.3333, 0.1216], ["C", 0.6667, 0.6667, 0.1216], ["C", 0.8333, 0.0, 0.1216], ["C", 0.6667, 0.1667, 0.1216], ["C", 0.8333, 0.5, 0.1216], ["C", 0.0, 0.8333, 0.1216], ["C", 0.0, 0.3333, 0.1216], ["Si", 0.1667, 0.6667, 0.1622], ["Si", 0.3333, 0.0, 0.1622], ["Si", 0.1667, 0.1667, 0.1622], ["Si", 0.3333, 0.5, 0.1622], ["Si", 0.5, 0.8333, 0.1622], ["Si", 0.5, 0.3333, 0.1622], ["Si", 0.6667, 0.6667, 0.1622], ["Si", 0.8333, 0.0, 0.1622], ["Si", 0.6667, 0.1667, 0.1622], ["Si", 0.8333, 0.5, 0.1622], ["Si", 0.0, 0.8333, 0.1622], ["Si", 0.0, 0.3333, 0.1622], ["C", 1.0, 0.5, 0.1755], ["C", 0.1667, 0.8333, 0.1755], ["C", 0.0, 0.0, 0.1755], ["C", 0.1667, 0.3333, 0.1755], ["C", 0.3333, 0.6667, 0.1755], ["C", 0.3333, 0.1667, 0.1755], ["C", 0.5, 0.5, 0.1755], ["C", 0.6667, 0.8333, 0.1755], ["C", 0.5, 1.0, 0.1755], ["C", 0.6667, 0.3333, 0.1755], ["C", 0.8333, 0.6667, 0.1755], ["C", 0.8333, 0.1667, 0.1755], ["Si", 1.0, 0.5, 0.2162], ["Si", 0.1667, 0.8333, 0.2162], ["Si", 0.0, 0.0, 0.2162], ["Si", 0.1667, 0.3333, 0.2162], ["Si", 0.3333, 0.6667, 0.2162], ["Si", 0.3333, 0.1667, 0.2162], ["Si", 0.5, 0.5, 0.2162], ["Si", 0.6667, 0.8333, 0.2162], ["Si", 0.5, 1.0, 0.2162], ["Si", 0.6667, 0.3333, 0.2162], ["Si", 0.8333, 0.6667, 0.2162], ["Si", 0.8333, 0.1667, 0.2162], ["C", 0.1667, 0.6667, 0.2297], ["C", 0.3333, 0.0, 0.2297], ["C", 0.1667, 0.1667, 0.2297], ["C", 0.3333, 0.5, 0.2297], ["C", 0.5, 0.8333, 0.2297], ["C", 0.5, 0.3333, 0.2297], ["C", 0.6667, 0.6667, 0.2297], ["C", 0.8333, 0.0, 0.2297], ["C", 0.6667, 0.1667, 0.2297], ["C", 0.8333, 0.5, 0.2297], ["C", 0.0, 0.8333, 0.2297], ["C", 0.0, 0.3333, 0.2297], ["H", 0.1667, 0.6667, 0.2527], ["H", 0.3333, 0.0, 0.2527], ["H", 0.1667, 0.1667, 0.2527], ["H", 0.3333, 0.5, 0.2527], ["H", 0.5, 0.8333, 0.2527], ["H", 0.5, 0.3333, 0.2527], ["H", 0.6667, 0.6667, 0.2527], ["H", 0.8333, 0.0, 0.2527], ["H", 0.6667, 0.1667, 0.2527], ["H", 0.8333, 0.5, 0.2527], ["H", 0.0, 0.8333, 0.2527], ["H", 0.0, 0.3333, 0.2527], ["O", 0.3955, 0.8262, 0.8185], ["O", 0.9881, 0.3635, 0.9203], ["P", 0.2785, 0.5598, 0.8724], ["P", 0.4328, 0.0938, 0.6455], ["O", 0.3021, 0.7121, 0.6866], ["P", 0.7863, 0.0452, 0.8437], ["O", 0.1572, 0.2127, 0.8632], ["O", 0.4152, 0.2935, 0.8281], ["O", 0.3677, 0.029, 0.7467], ["O", 0.1969, 0.0481, 0.7124], ["O", 0.8044, 0.4875, 0.6637], ["Ti", 0.23, 0.7631, 0.6509], ["O", 0.1981, 0.5914, 0.7341], ["O", 0.9826, 0.5148, 0.6225], ["O", 0.8242, 0.0649, 0.6775], ["O", 0.9872, 0.492, 0.9653], ["O", 0.9887, 0.0199, 0.6239], ["O", 0.0996, 0.9243, 0.7599], ["O", 0.3697, 0.7133, 0.965], ["Ti", 0.2912, 0.3657, 0.822], ["O", 0.3632, 0.7124, 0.8831], ["O", 0.7244, 0.9642, 0.9205], ["O", 0.5287, 0.0166, 0.9678], ["O", 0.476, 0.5742, 0.7391], ["O", 0.7636, 0.9094, 0.8552], ["P", 0.6799, 0.6714, 0.6357], ["O", 0.4283, 0.3188, 0.7518], ["P", 0.5059, 0.9752, 0.8138], ["P", 0.5777, 0.3319, 0.7576], ["Ti", 0.0558, 0.3108, 0.8738], ["O", 0.0994, 0.954, 0.9107], ["O", 0.0845, 0.3432, 0.8256], ["O", 0.814, 0.6727, 0.6211], ["P", 0.8542, 0.102, 0.7086], ["O", 0.7208, 0.0473, 0.7275], ["O", 0.9945, 0.1536, 0.9052], ["O", 0.806, 0.7842, 0.9229], ["Ti", 0.5445, 0.1393, 0.9387], ["Ti", 0.5449, 0.0239, 0.745], ["O", 0.4613, 0.438, 0.9627], ["O", 0.4309, 0.8341, 0.7319], ["O", 0.9151, 0.4534, 0.7454], ["Ti", 0.0543, 0.3947, 0.7427], ["O", 0.4509, 0.0885, 0.8184], ["P", 0.871, 0.5707, 0.7499], ["P", 0.3939, 0.2954, 0.9446], ["O", 0.3438, 0.1431, 0.625], ["O", 0.5409, 0.5327, 0.6245], ["P", 0.0844, 0.4682, 0.9437], ["O", 0.6602, 0.3199, 0.8421], ["P", 0.2078, 0.951, 0.7384], ["O", 0.6107, 0.2298, 0.7412], ["O", 0.1793, 0.6079, 0.9281], ["O", 0.3277, 0.9574, 0.6629], ["Ti", 0.9951, 0.8425, 0.9439], ["Ti", 0.8933, 0.6732, 0.6815], ["P", 0.3757, 0.4435, 0.7546], ["O", 0.1914, 0.8133, 0.721], ["Ti", 0.9725, 0.1647, 0.6444], ["O", 0.3729, 0.4611, 0.7881], ["P", 0.0198, 0.2225, 0.8025], ["O", 0.8909, 0.645, 0.72], ["O", 0.8608, 0.1851, 0.8615], ["O", 0.1477, 0.8416, 0.9644], ["O", 0.823, 0.1354, 0.6205], ["O", 0.9772, 0.2764, 0.7759], ["O", 0.6824, 0.8283, 0.9653], ["O", 0.5933, 0.3146, 0.7901], ["O", 0.8604, 0.6786, 0.9655], ["O", 0.3524, 0.1654, 0.9661], ["O", 0.4856, 0.2755, 0.9223], ["P", 0.8537, 0.4084, 0.6434], ["O", 0.9958, 0.9865, 0.9648], ["O", 0.7228, 0.3327, 0.6217], ["O", 0.535, 0.2095, 0.6641], ["O", 0.9786, 0.8814, 0.6825], ["O", 0.3463, 0.5276, 0.845], ["O", 0.1573, 0.3994, 0.963], ["O", 0.9238, 0.6539, 0.7761], ["O", 0.8477, 0.1679, 0.9659], ["O", 0.9089, 0.3237, 0.6587], ["O", 0.6704, 0.8029, 0.6233], ["O", 0.5737, 0.0113, 0.7826], ["O", 0.3133, 0.6857, 0.6253], ["O", 0.698, 0.1921, 0.9162], ["P", 0.0597, 0.0288, 0.696], ["Ti", 0.8379, 0.1584, 0.9276], ["O", 0.9516, 0.0345, 0.7197], ["O", 0.6453, 0.0461, 0.833], ["O", 0.4995, 0.0284, 0.623], ["O", 0.1451, 0.194, 0.7985], ["O", 0.0582, 0.6898, 0.6705], ["Ti", 0.1462, 0.1313, 0.9001], ["P", 0.6889, 0.815, 0.9318], ["P", 0.2834, 0.733, 0.7178], ["O", 0.1058, 0.1533, 0.6757], ["O", 0.7063, 0.6768, 0.6671], ["O", 0.2167, 0.3596, 0.7447], ["O", 0.6493, 0.3006, 0.9657], ["O", 0.9562, 0.2664, 0.714], ["P", 0.5379, 0.2613, 0.8227], ["O", 0.693, 0.4861, 0.7493], ["O", 0.8796, 0.0874, 0.8137], ["O", 0.4199, 0.9402, 0.9207], ["Ti", 0.3822, 0.7618, 0.9252], ["O", 0.1168, 0.5091, 0.8656], ["O", 0.5355, 0.7103, 0.9222], ["O", 0.1283, 0.3132, 0.6246], ["O", 0.1592, 0.825, 0.6213], ["O", 0.254, 0.4383, 0.8934], ["O", 0.2527, 0.2619, 0.9307]]}, "definitions": "The barrier for holes is the channel's valence edge less the insulator's, and that for electrons is the insulator's conduction edge less the channel's. By our own rule, the glass's valence edge passes over one filled level for every 20 anions, which in oxides usually puts it 0.2 to 0.7 eV under the highest, and with nitrogen can put it further. Its conduction edge passes over up to as many empty levels that are spread over fewer than ten atoms.", "notes_on_the_results": {"known_limit": "Against 12 measured cases on GaN and SiC, ten of this method's conduction edges were within about 0.8 eV, as often high as low. MgO's was about 3 eV too low, and that of an oxide of Al and Ti 1.5 eV too high. So a change in the barrier for electrons between insulators was no better than predicting none. "}, "run_times": ["r²SCAN and HSE06 on the channel's crystal (8 atoms): 8 s on 16 vCPUs (Intel Xeon).", "melt, quench and vibrations of the glass with PET-MAD, 6 runs (109 atoms): 1,399 to 1,584 s each on 4 vCPUs (AMD EPYC, Intel Xeon).", "r²SCAN relaxation of the glass in the DFT code, 6 runs (109 atoms): 301 to 1,093 s each on 16 vCPUs (AMD EPYC, Intel Xeon).", "levels of the glass in the DFT code, once with HSE06 and twice with dielectric-dependent PBE0, 6 runs (109 atoms): 375 to 1,435 s each on 16 vCPUs (AMD EPYC, Intel Xeon).", "melt and quench of the insulator on the channel with PET-MAD, 10 runs (279 atoms): 791 to 1,833 s each on 16 vCPUs (AMD EPYC, Intel Xeon).", "r²SCAN relaxation of the stack in the DFT code, 10 runs (375 atoms): 263 to 806 s each on 16 vCPUs (AMD EPYC, Intel Xeon)."]}